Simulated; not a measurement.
{"series": "The superlattice intrinsic stacking fault on (1 1 1), with a shift of 1/3[-1 -1 2] in L1₂ crystals", "what_changes": "the crystal", "about": "These values are gathered from the members' own records, and the series may have further members that aren't given here. A pair of members is compared in the methods that have both. The methods disagree on it if two put it in opposite orders, each by more than any stated margin, and it's otherwise too close to tell if one is within that margin. Signs are counted likewise. A percentage is null where the mean size is within the margin. Agreement between methods doesn't show that they're right.", "quantities": [{"quantity": "the fault's energy, in mJ/m²", "methods_and_checks": [{"for": ["Al3Sc", "Ni3Si", "Ni3Ga", "Cu3Pd", "Cu3Pt", "Cu3Au", "Ir3Ta", "Pt3Ti"], "about": "r²SCAN relaxed a member in the DFT code, with plane waves and PAW, and any other functional is a single point on that structure, scaled to its own volume but for HSE06 and TASK. This method missed its check against measurements. On 15 faults in eight ordered metals the median error was 41% (57 mJ/m²), 13 were too high, seven of them twofold or more, and only 52 of 75 pairs were in the right order."}, {"for": ["Ni3Al", "Ni3Fe", "Pt3Co"], "about": "This method missed its check against measurements. On 15 faults in eight ordered metals the median error was 41% (57 mJ/m²), 13 were too high, seven of them twofold or more, and only 52 of 75 pairs were in the right order."}], "members": [{"member": "Al3Sc", "r2SCAN": 224.0, "PBEsol": 234.0, "RPBE": 197.0, "LDA": 259.0}, {"member": "Ni3Al"}, {"member": "Ni3Si", "r2SCAN": 418.0, "PBEsol": 421.0, "RPBE": 377.0, "LDA": 435.0}, {"member": "Ni3Fe"}, {"member": "Ni3Ga", "r2SCAN": -11.0, "PBEsol": -28.3, "RPBE": -24.1, "LDA": -39.6}, {"member": "Cu3Pd", "r2SCAN": -31.4, "PBEsol": -18.7, "RPBE": -20.7, "LDA": -24.0}, {"member": "Cu3Pt", "r2SCAN": 33.1, "PBEsol": 37.0, "RPBE": 34.1, "LDA": 34.0}, {"member": "Cu3Au", "r2SCAN": 57.5, "PBEsol": 69.0, "RPBE": 48.3, "LDA": 75.4}, {"member": "Ir3Ta", "r2SCAN": 26.6, "PBEsol": 2.9, "RPBE": 14.9, "LDA": -4.9}, {"member": "Pt3Ti", "r2SCAN": -51.8, "PBEsol": -55.1, "RPBE": -49.9, "LDA": -61.7}, {"member": "Pt3Co"}]}]}